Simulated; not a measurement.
{"formula": "Mg3Ag", "space_group": "Pmmn", "property": "Bader charges", "method": {"name": "r²SCAN, with Bader's analysis of the density", "program": "our DFT code", "known_error": "In our tests on over 100 crystals, our DFT code's and VASP's mean charges of an element differed by 0.01 e in the median, and by about 0.3 e at most, in perchlorates, where our DFT code's match a calculation with all the electrons."}, "notes": ["Sites are numbered by element in the order of the structure's list, and are given only where an element's atoms differ by 0.05 e or more.", "A Bader charge is not an oxidation state: in a salt it's usually smaller, and in an alloy it also counts how the atoms share the space.", "Our own script averages the atoms' charges, and gives any maximum of the density on a bond between two like atoms of a non-metal or metalloid to those atoms.", "Electrons between the atoms, as in an electride, count as an atom's unless the density has a maximum there."], "values": {"mean_charges_e": {"Mg": 1.31, "Ag": -3.92}, "charges_of_unlike_sites_e": {"Mg1": 1.27, "Mg2": 1.32}, "mean_basin_volumes_Å3": {"Mg": 8.8, "Ag": 52.9}}, "structure": {"origin_choice": 2, "cell": {"a": 4.854, "b": 6.095, "c": 5.353}, "sites": [["Mg", "2a", 0.25, 0.25, 0.1428], ["Mg", "4e", 0.25, 0.5004, 0.6676], ["Ag", "2b", 0.25, 0.75, 0.1783]], "relaxed_in": "r²SCAN", "starting_structure": "a calculated one from the Open Quantum Materials Database"}, "ground_state": {"method": "r²SCAN", "program": "our DFT code", "energy_above_hull_meV_per_atom": 24, "magnetic_order": "none"}, "notes_on_the_results": {"notes": ["The remaining notes are on the crystal's structure and ground state.", "Another structure of this formula, one built by analogy with a form of Mg₃Au, in space group P-3c1, lies 18 meV per atom below the crystal."]}, "run_times": {"this_property": ["Our DFT code, r²SCAN single point with Bader charges (8 atoms, 560 k-points): 44 s on 4 vCPUs (Intel Xeon)."]}}